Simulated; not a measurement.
{"formula": "Ba7AuSb2O2", "space_group": "I4/mmm", "property": "magnetic ground state among collinear orders", "method": {"name": "r²SCAN+rVV10", "program": "dft", "known_error": "On metals with no moment on V to Ni or in an f shell in our tests, it told rightly whether a magnet has a net moment or is an antiferromagnet in 4 of 7, gave moments to 7 of 18 that have no magnetic order, and made weak magnets' moments several times too large. Its competing phases and elements may have used any of our builds. Put on one zero, their energies agreed within 0.13 meV per atom in nine of ten, but about one magnetic run in fifty ended in another state."}, "notes": ["The moments are spins alone, and a site's is that within a sphere whose radius is about 0.4 of its atom's shortest bond.", "A label such as Ba3 counts that element's sites, in the structure's order.", "The values with spin–orbit coupling rest on a further run, with no atom moved and the spins started along c. All the others leave it out.", "r²SCAN+rVV10 can give a metal moments that are too large, or that the real one lacks, and can choose the wrong order."], "caution": "Some of these results are doubtful; see the notes after them.", "values": {"magnetic_order": "antiferromagnetic", "kind_of_order_is_decided_in_this_method": true, "net_moment_μB_per_formula_unit": 0.0, "site_moments_μB": {"Ba3": [0.05, -0.05, 0.0], "Au": [0.35, -0.35]}, "with_spin_orbit": {"sizes_of_spin_moments_μB": {"Au": 0.34}}, "without_it_on_the_same_k_points": {"sizes_of_spin_moments_μB": {"Au": 0.35}}, "list_of_orders": [{"order": "the ground state's order (spins opposed in half of the Au–Au pairs at 5.28 Å and half at 14.90 Å)", "energy_meV_per_magnetic_atom": -78}, {"order": "spins opposed in all of the Au–Au pairs at 5.28 Å and half at 14.90 Å", "energy_meV_per_magnetic_atom": -23}, {"order": "spins opposed in none of the Au–Au pairs at 5.28 Å and all at 14.90 Å (0.2 μB on Au)", "energy_meV_per_magnetic_atom": -2.2}, {"order": "parallel spins (0.2 μB on Au)", "energy_meV_per_magnetic_atom": 0}]}, "structure": {"cell": {"a": 5.297, "c": 28.706}, "sites": [["Ba", "2a", 0, 0, 0], ["Ba", "4e", 0, 0, 0.1995], ["Ba", "8g", 0, 0.5, 0.0932], ["Au", "2b", 0, 0, 0.5], ["Sb", "4e", 0, 0, 0.3217], ["O", "4e", 0, 0, 0.0959]], "relaxed_in": "r²SCAN+rVV10", "starting_structure": "a calculated one from the Alexandria database"}, "ground_state": {"method": "r²SCAN+rVV10", "program": "dft", "energy_above_hull_meV_per_atom": 49}, "notes_on_the_results": {"notes": ["By their coarse meshes of k-points, the list's energies can be several meV off.", "Spins are opposed in half of the Au–Au pairs at 5.30 Å and in all at 7.49 Å. The spins form alternating (101) layers, 5.2 Å apart.", "This is the lowest state found from five collinear starts. The list's distances and energies, per Au, are from rougher runs with fewer k-points, on the structure relaxed from parallel spins. With the two compared states relaxed and with the full k-points, this state lies 84 meV per Au below parallel spins. The list leaves out the state without moments, which lies at +100.", "The ground state's bands, in r²SCAN+rVV10, touch or overlap only slightly, and that functional can close a real gap."]}}